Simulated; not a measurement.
{"formula": "K4Np3VS8", "space_group": "R-3m", "property": "electric field gradients and quadrupole couplings", "method": {"name": "r²SCAN+rVV10", "program": "dft", "known_error": "In our tests on 74 crystals, none a known magnet or with a U, 83 quadrupole couplings lay typically 10% from the measured ones, but small ones can be far off, and in four salts with nearly degenerate d orbitals Fe's Mössbauer splittings were mostly 1.6 to 3 times too large."}, "notes": ["The gradients are for atoms at rest. Vzz is the tensor's principal value of largest size. A coupling is the size of eQVzz/h, for the isotope's tabulated quadrupole moment Q (Stone, IAEA, INDC(NDS)-0833, 2021). A site's number counts its element's sites in the structure's order.", "Spin–orbit coupling is left out, which can move the gradients at and beside Np. In our tests it moved some heavy elements' by next to nothing, and Bi's in Bi₂Se₃ by over half.", "The gradients are those of the magnetic state, whose order, uneven filling of the orbitals or slight distortion can give a site a gradient or an asymmetry that the structure's symmetry forbids. Where it makes a site's atoms differ, the largest is given. An NQR line leaves out the hyperfine field of that order, which would split it.", "The remaining notes are on the crystal's structure and ground state.", "A partly filled 5f shell has several states in r²SCAN, and a calculation can end in one that is up to 0.1 eV per atom above the lowest, with another gap and another ranking of the magnetic orders.", "The ground state's moments on neptunium are the spins alone, without the orbital moments that spin–orbit coupling brings. The real moments on neptunium, and their order, may be quite different, or they may vanish.", "Without a U, r²SCAN+rVV10 can turn an insulating sulfide or selenide with moments into a metal, as r²SCAN did GaV₄S₈ in our tests, though most such metals had no gap in HSE06 either.", "r²SCAN+rVV10 can give a metal moments that are too large, or that the real one lacks, and can choose the wrong order."], "caution": "Some of these results are doubtful; see the notes after them.", "values": {"sites": {"K1": {"Vzz_1e21_V_per_m2": -1.67, "asymmetry": 0.0, "isotope": "39K", "quadrupole_coupling_size_MHz": 2.44, "highest_NQR_line_MHz": 1.22}, "K2": {"Vzz_1e21_V_per_m2": -2.12, "asymmetry": 0.11, "isotope": "39K", "quadrupole_coupling_size_MHz": 3.09, "highest_NQR_line_MHz": 1.55}, "Np": {"Vzz_1e21_V_per_m2": null}, "V": {"Vzz_1e21_V_per_m2": -1.0, "asymmetry": 0.0, "Vzz_axis": "along c", "isotope": "51V", "quadrupole_coupling_size_MHz": 1.26, "highest_NQR_line_MHz": 0.271}, "S1": {"Vzz_1e21_V_per_m2": 0.47, "asymmetry": 0.0, "isotope": "33S", "quadrupole_coupling_size_MHz": 0.795, "highest_NQR_line_MHz": 0.398}, "S2": {"Vzz_1e21_V_per_m2": 3.14, "asymmetry": 0.01, "isotope": "33S", "quadrupole_coupling_size_MHz": 5.26, "highest_NQR_line_MHz": 2.63}}}, "structure": {"cell": {"a": 7.998, "c": 21.874}, "sites": [["K", "3a", 0, 0, 0], ["K", "9e", 0.5, 0, 0], ["Np", "9d", 0.5, 0, 0.5], ["V", "3b", 0, 0, 0.5], ["S", "6c", 0, 0, 0.237], ["S", "18h", 0.1606, 0.8394, 0.5669]], "relaxed_in": "r²SCAN+rVV10", "starting_structure": "a calculated one from the Alexandria database"}, "ground_state": {"method": "r²SCAN+rVV10", "program": "dft", "energy_above_hull_meV_per_atom": 20, "magnetic_order": "ferromagnetic", "kind_of_order_is_decided_in_this_method": false}, "notes_on_the_results": {"notes": ["In 10²¹ V/m², Vzz comes out as +10.5 (asymmetry 0.82) at Np. That isn't given as a value, since the f shell may be partly filled, and this calculation can't be relied on for which of its orbitals are filled.", "By Löwdin's projections, V's d orbitals hold 3.65 electrons, and dxy + dx²−y² − (dxz + dyz)/2 − dz² is −0.08, with z along the axis of Vzz. These counts move charge from anions to cations, so they compare only between sites with like neighbours, and to about 0.03 electron. A positive imbalance makes Vzz more positive, but uneven p orbitals, which aren't counted, often outweigh it.", "At K1, K2, S1 and S2, a coarser mesh of k-points may change the gradient by up to a quarter, or by 0.04 × 10²¹ V/m² where it is small.", "Where the asymmetry is near 1, Vzz's sign and axis say little.", "The remaining notes are on the crystal's structure and ground state.", "The magnetic order is undecided, since the lowest states are too close to rank with confidence.", "The ground state's Fermi level lies about 0.3 eV below a gap of about 0.7 eV, with 1 hole between them for every 16 atoms. r²SCAN puts the filled 5f levels of neptunium too high and the empty ones too low, which can close a gap, and then makes its magnetic order unreliable."]}, "run_times": {"this_property": ["r²SCAN+rVV10 single point with electric field gradients, 2 runs (16 atoms, spin-polarised): 1.7 min (245 k-points) and 2.4 min (448 k-points) on 16 vCPUs (Intel Xeon).", "r²SCAN+rVV10 single point (16 atoms, 784 k-points, spin-polarised): 3.5 min on 16 vCPUs (Intel Xeon).", "Together these used 2.0 vCPU-hours."]}}